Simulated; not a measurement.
{"formula": "MgTiNi2", "space_group": "P4/mmm", "property": "electric field gradients and quadrupole couplings", "method": {"name": "r²SCAN", "program": "our DFT code", "known_error": "In our tests on 74 crystals, 83 quadrupole couplings of various elements lay typically 10% from the measured ones, and within 25% four times in five, though small ones can be far off."}, "notes": ["The gradients are for atoms at rest. Vzz is the tensor's principal value of largest size. A coupling is the size of eQVzz/h, for the isotope's tabulated quadrupole moment Q (Stone, IAEA, INDC(NDS)-0833, 2021).", "The gradient at Ni is less sure than the known error says. In our repeats of gradients over 0.3 × 10²¹ V/m² that passed our other checks, our DFT code's and VASP's sizes differed by over a quarter at 17 of 48 sites of Ni and 12 of 44 of Ir, against 4% of all others."], "caution": "Some of these results are doubtful; see the notes after them.", "values": {"sites": {"Mg": {"Vzz_1e21_V_per_m2": -0.87, "asymmetry": 0.0, "isotope": "25Mg", "quadrupole_coupling_size_MHz": 4.2, "highest_NQR_line_MHz": 1.26}, "Ti": {"Vzz_1e21_V_per_m2": 1.32, "asymmetry": 0.0, "Vzz_axis": "along c", "isotope": "49Ti", "quadrupole_coupling_size_MHz": 7.91, "highest_NQR_line_MHz": 1.7}, "Ni": {"Vzz_1e21_V_per_m2": -3.15, "asymmetry": 0.0, "isotope": "61Ni", "quadrupole_coupling_size_MHz": 12.4, "highest_NQR_line_MHz": 6.18}}}, "structure": {"cell": {"a": 2.988, "c": 6.196}, "sites": [["Mg", "1a", 0, 0, 0], ["Ti", "1b", 0, 0, 0.5], ["Ni", "2h", 0.5, 0.5, 0.282]], "relaxed_in": "r²SCAN", "starting_structure": "a calculated one from the Alexandria database"}, "ground_state": {"method": "r²SCAN", "program": "our DFT code", "energy_above_hull_meV_per_atom": 38, "magnetic_order": "none"}, "notes_on_the_results": {"notes": ["At Mg and Ni, a coarser mesh of k-points may change the gradient by up to a quarter, or by 0.04 × 10²¹ V/m² where it is small.", "The remaining notes are on the crystal's structure and ground state.", "Learned potentials relaxed some other structures of this formula and put them higher, and DFT didn't calculate them, so one may still be lower."]}, "run_times": {"this_property": ["Our DFT code, r²SCAN single point with electric field gradients (4 atoms, 18,502 k-points): 22 s on 16 vCPUs (AMD EPYC).", "Our DFT code, r²SCAN single point with electric field gradients (4 atoms, 7,056 k-points): 28 s on 4 vCPUs (AMD EPYC).", "Together these used 7.7 vCPU-minutes."]}}